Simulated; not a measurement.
{"formula": "LaFe2Al9", "space_group": "P6/mmm", "property": "magnetic ground state among collinear orders", "method": {"name": "r²SCAN", "program": "dft", "known_error": "On metals of V to Ni other than oxides and halides in our tests, it told rightly whether a magnet has a net moment or is an antiferromagnet in 82 of 96, made strong magnets' net moments 14% too large on average, and gave moments to 13 of 22 that have no magnetic order. Its competing phases and elements may have used one too. Put on one zero, their energies agreed within 0.13 meV per atom in nine of ten, but about one magnetic run in fifty ended in another state."}, "notes": ["The moments are spins alone, and a site's is that within a sphere whose radius is about 0.4 of its atom's shortest bond.", "r²SCAN puts the magnetic metals Cr, Fe and Co too low in energy beside many of their compounds, so one that has been made can seem unstable, most of all where that element is among its competing phases.", "Plain r²SCAN's moments in the antiferromagnetic metals that we tested were about right where the measured ones are large, but 1 to 2 μB too high where those are about 2 μB or less. Plain r²SCAN also gives moments, small or large, to many metals that have no magnetic order."], "structure": {"cell": {"a": 7.854, "c": 3.888}, "sites": [["La", "1a", 0, 0, 0], ["Fe", "2c", "1/3", "2/3", 0], ["Al", "3f", 0.5, 0, 0], ["Al", "6m", 0.2137, 0.4274, 0.5]], "relaxed_in": "r²SCAN", "starting_structure": "a calculated one from the Open Quantum Materials Database"}, "values": {"magnetic_order": "antiferromagnetic", "kind_of_order_is_decided_in_this_method": true, "net_moment_μB_per_formula_unit": 0.0, "site_moments_μB": {"La": [0.07, -0.07], "Fe": [0.85, -0.85]}}, "ground_state": {"method": "r²SCAN", "program": "dft", "energy_above_hull_meV_per_atom": 33}, "notes_on_the_results": {"notes": ["Spins are opposed in all of the Fe–Fe pairs at 3.89 Å and in none at 4.53 Å. The spins form alternating (001) layers, 3.9 Å apart.", "This is the lowest state found from eight collinear starts. With the two compared states relaxed and with the full k-points, this state lies 14.6 meV per Fe below the state without moments."]}}